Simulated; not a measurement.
{"series": "Guests put into the same voids of amorphous Ti₃₈B₂₅N₃₇, in which only the guest changes", "guest": "B", "host": "amorphous Ti₃₈B₂₅N₃₇", "what": "One extra B atom, put in turn into each cell's roomiest void and the roomiest that lies 4.5 Å or more from that, and the lowest way that was found out of the place in which it comes to rest. That can be the site of a host atom, which it has pushed away. These are single hops, often uphill or with neighbours moving too, and not a path across the film.", "method": "Plane-wave PAW DFT in our DFT code, in neutral cells at the host's own lattice, with a Gaussian smearing of 0.1 eV and no vibrational terms. r²SCAN relaxed the atoms to about 0.025 eV/Å, and ran climbing-image elastic bands to 0.06, at the one k-point (¼, ¼, ¼) and without the program's default test that a top has only one unstable direction. Its energies are single points with a search for lower electronic states, on a shifted 2×2×2 mesh, with a smooth cutoff centred on 510 eV, and are extrapolated to no smearing. PBEsol and RPBE have the same structures, scaled to the host's volume in that functional, with no relaxation or search of their own, so a very low barrier can come out negative. They start from r²SCAN's state, or for a foreign guest from V to Ni afresh, with a moment on it.", "search": "The learned potential PET-MAD-S 1.6 let the guest fall, up to six times, to any lower state that it found within 2 Å or behind a barrier under 0.3 eV. It then pulled it in up to 16 directions until it rested in a well 2 Å or more away, and relaxed up to six of those paths. r²SCAN ran up to four of the lowest. From r²SCAN's start, another learned potential then made bands to up to 32 points around the guest, and r²SCAN ran up to three of the lowest. Where r²SCAN met a lower start, both searches proposed again from there, for up to six rounds in all. r²SCAN's lowest band from the last start that moves the guest 1.8 Å or more is given, with any that ends in a well preferred.", "definitions": "The solution energy is the cell's with the guest, less the host's and that of an atom of the guest's element. Where the host relaxed to a lower state once the guest was taken out, that state is the reference (host_settled_by_eV). The barrier is the path's top over its start, and the top over the element is the sum of those two. Any settling of the glass along the path counts in its top and end. An element's reference is its crystal, relaxed in each functional: α-rhombohedral B. A rate is (kT/h) exp(−barrier/kT), with that prefactor assumed, for a guest that is already at the start. It ignores the hop back, and so is no rate of diffusion. Neighbours lie within 0.45 Å of the sum of the two covalent radii. Charges and volumes are Bader's, and are null where the program warned of unstable basins at or beside the guest, and for Be, whose charges proved erratic. Moments are Hirshfeld's, and in a host that is otherwise no magnet a small one on the cell alone may be an artefact. atoms_near lists those within 3.6 Å of the guest, by their x, y and z from it in Å. band is at the one k-point, and gives each image's distance of the guest from its start in Å, and its energy in eV. Of the other bands, an unfinished one was usually stopped as too high, so its top is no saddle, and one to no well ends under 0.05 eV below its top. band's_warnings are the program's own codes. estimated_change_at_a_relaxed_volume_eV comes from the pressures and the bulk modulus, and isn't included in any value.", "lab_check": "This missed its check. It rests on three loose measurements of Cu's activation energy, with a mark of 25% on average. The last probably includes the energy of solution, and our mean top over the element is 58% under it. We found no value that we could use for amorphous Ta–N, Ta–Si–N, Ti–Si–N, W–N or a carbide. In 32 scored cases in metallic glasses the same barrier was on average 53% off, and too low in all. So these single hops' barriers and rates shouldn't be taken for those of long-range diffusion. No solution energy was checked.", "known_errors": "Sites differ, so in nitrides and carbides a case's mean solution energy has a standard error of about 0.24 eV (34% of its typical size), and its mean barrier one of 0.23 eV (18%). In other hosts those are 0.16 eV (26%) and 0.18 eV (16%). A missed path leaves a barrier too high, and a missed site leaves a solution energy too high and usually its barrier too low. A settling of the glass that no run exposed counts as binding, and leaves a solution energy too low. The later rounds of the search lowered the first round's top by over 0.1 eV in 161 of 791 voids. In 5% of hops the motion across the top is chiefly the host's, so the barrier of the guest's own step may differ. In 15 cases, a search twice as hard from another seed moved 90 solution energies by a mean of 0.24 eV (31% of their mean size): 22 down and 14 up by over 0.1 eV, and at worst by 2.0. It moved 88 barriers by a mean of 0.29 eV (22% of their mean size): 22 down and 24 up by over 0.1 eV, and at worst by 2.5. It moved those 15 cases' mean barriers by a mean of 0.16 eV (12% of their mean size). Going from the one k-point to the mesh moved 1309 barriers of voids and vacancies by a mean of 0.05 eV (5% of their mean size), and a 3×3×3 mesh then moved 16 voids' barriers by a mean of 0.02 eV (1% of their mean size). VASP's r²SCAN, on the same structures, differed from 23 barriers by a mean of 0.005 eV (0.5% of their mean size). The test of a top's order left 13 voids' barriers unchanged, 12 of them in metallic glasses. Three more, in trial cells of nitrides, gave no comparison, as the repeat found a lower start. No larger cell was tried.", "the_host": {"cells": "3 periodic cells with no surface, chosen from four or five for a low energy and no strong Bragg peak, though so small a cell can be partly ordered or demixed. Learned potentials quenched them from the melt (NEP89, under 1 GPa, at about 7 and 8 K/ps; PET-MAD-S 1.6 at about 300 K/ps), with springs to keep hot anions from pairing. The learned PET-MAD-S 1.6 annealed each briefly and kept whichever of 400 or more local disturbances, swaps of unlike atoms among them, lowered it, and r²SCAN relaxed it to about zero stress. Such a glass can still settle further, and a deposited film can be more porous, less pure or crystalline.", "atoms_in_a_cell": {"B": 30, "N": 45, "Ti": 45}, "in_r²SCAN_without_spin": {"density_g_cm3": 4.27, "one_cell's_rough_bulk_modulus_GPa": 180, "states_at_the_Fermi_level_per_eV_and_atom": 0.31, "mean_Bader_charges_e": {"B": 0.27, "N": -1.88, "Ti": 1.7}}}, "over_the_voids": {"solution_energy_eV": {"count": 6, "mean": {"r²SCAN": 0.37, "PBEsol": 0.13, "RPBE": 0.4}, "r²SCAN's_range": [-0.49, 0.73], "r²SCAN's_standard_error": 0.18, "methods'_agreement_beyond_0.05_eV": {"on_each_member's_sign": {"agree": 5, "disagree": 1}, "on_each_pair's_order": {"agree": 11, "disagree": 3, "too_close_to_tell": 1}}}, "barrier_eV": {"count": 6, "mean": {"r²SCAN": 1.09, "PBEsol": 1.11, "RPBE": 0.98}, "r²SCAN's_range": [0.58, 1.76], "r²SCAN's_standard_error": 0.19, "methods'_agreement_beyond_0.05_eV": {"on_each_member's_sign": {"agree": 6, "disagree": 0}, "on_each_pair's_order": {"agree": 12, "disagree": 3}}}, "top_over_the_element_eV": {"count": 6, "mean": {"r²SCAN": 1.46, "PBEsol": 1.24, "RPBE": 1.38}, "r²SCAN's_range": [0.8, 2.2], "r²SCAN's_standard_error": 0.25, "methods'_agreement_beyond_0.05_eV": {"on_each_member's_sign": {"agree": 6, "disagree": 0}, "on_each_pair's_order": {"agree": 13, "disagree": 1, "too_close_to_tell": 1}}}}, "voids": [{"cell": 1, "solution_energy_eV": {"r²SCAN": 0.34, "PBEsol": -0.1, "RPBE": 0.39}, "barrier_eV": {"r²SCAN": 0.58, "PBEsol": 0.61, "RPBE": 0.44}, "top_over_the_element_eV": {"r²SCAN": 0.92, "PBEsol": 0.52, "RPBE": 0.83}, "end_over_start_eV": {"r²SCAN": 0.39, "PBEsol": 0.58, "RPBE": 0.23}, "log10_of_the_hop's_rate_per_s": {"100 °C": {"r²SCAN": 5.0, "PBEsol": 4.6, "RPBE": 7.0, "spread": 2.4}, "400 °C": {"r²SCAN": 8.8, "PBEsol": 8.6, "RPBE": 9.9, "spread": 1.3}}, "in_r²SCAN": {"start's_distance_from_the_void_Å": 1.6, "at_the_start": {"neighbours": {"N": {"count": 3, "shortest_Å": 1.52, "mean_Å": 1.52}, "Ti": {"count": 5, "shortest_Å": 2.37, "mean_Å": 2.48}}, "charge_e": 1.8, "volume_Å³": 4.2, "moment_μB": 0.0, "cell's_moment_μB": 0.3, "atoms_near": "N 0.28 -1.11 0.99; N -0.72 1.22 0.55; N -0.30 -0.51 -1.41; Ti -1.78 0.87 -1.30; Ti -1.55 -0.01 1.86; Ti 0.92 -2.12 -0.88; Ti 1.30 0.67 -2.08; Ti 0.71 2.48 0.14; B 0.34 -0.99 2.46; N 0.08 2.28 -1.88; B -2.92 -0.68 0.23; N 2.47 -0.93 -1.53; N -2.56 -1.78 1.16; N 2.36 2.27 1.32; Ti -0.91 -3.03 1.59; B -3.43 0.82 0.70"}, "host_atoms_displaced_over_1_Å_at_the_start": {}, "rise_in_the_cell's_pressure_on_insertion_GPa": -0.27, "estimated_change_at_a_relaxed_volume_eV": {"solution_energy": 0.0, "barrier": 0.0}, "at_the_top": {"neighbours": {"B": {"count": 3, "shortest_Å": 1.75, "mean_Å": 1.9}, "N": {"count": 2, "shortest_Å": 1.49, "mean_Å": 1.73}, "Ti": {"count": 3, "shortest_Å": 2.22, "mean_Å": 2.36}}, "charge_e": 0.74, "volume_Å³": 5.4, "moment_μB": 0.0, "atoms_near": "N 0.94 0.77 0.85; B -1.12 -1.21 0.58; B -1.44 1.05 -0.62; N 1.16 -0.86 -1.35; B -1.74 0.28 1.05; Ti 0.17 0.71 -2.10; Ti 0.27 -0.54 2.16; Ti -0.51 2.32 1.09; N -1.05 2.48 -0.89; N -0.85 -2.34 1.53; N 2.03 -1.81 1.38; N 1.79 1.87 -1.62; Ti 2.32 2.06 0.51; Ti -2.98 -0.78 -0.75; Ti -0.87 -3.07 -0.48; B -2.21 0.47 -2.36; Ti 2.31 -2.33 -0.48; Ti 2.94 0.20 -1.85"}, "moving_most_across_the_top": "the guest", "at_the_end": {"neighbours": {"B": {"count": 3, "shortest_Å": 1.72, "mean_Å": 1.76}, "N": {"count": 1, "shortest_Å": 1.47, "mean_Å": 1.47}, "Ti": {"count": 3, "shortest_Å": 2.2, "mean_Å": 2.25}}, "charge_e": 0.33, "volume_Å³": 6.1, "moment_μB": 0.0}, "jump_Å": 2.09, "neighbours_left_behind": 5, "other_atoms_that_moved_over_1_Å": [], "band": [[0.0, 0.0], [0.1, 0.08], [0.5, 0.37], [1.0, 0.45], [1.4, 0.42], [1.8, 0.62], [2.1, 0.41]], "other_bands'_tops_eV": ["1.21", "1.21 (unfinished)", "1.75 (unfinished)", "2.16 (unfinished)"], "moved_with_spin": false, "rise_in_the_cell's_pressure_from_start_to_top_GPa": 0.28}}, {"cell": 1, "solution_energy_eV": {"r²SCAN": 0.65, "PBEsol": 0.46, "RPBE": 0.66}, "barrier_eV": {"r²SCAN": 0.84, "PBEsol": 0.77, "RPBE": 0.8}, "top_over_the_element_eV": {"r²SCAN": 1.49, "PBEsol": 1.23, "RPBE": 1.46}, "end_over_start_eV": {"r²SCAN": 0.56, "PBEsol": 0.44, "RPBE": 0.44}, "log10_of_the_hop's_rate_per_s": {"100 °C": {"r²SCAN": 1.6, "PBEsol": 2.5, "RPBE": 2.0, "spread": 0.9}, "400 °C": {"r²SCAN": 6.9, "PBEsol": 7.4, "RPBE": 7.1, "spread": 0.5}}, "in_r²SCAN": {"start's_distance_from_the_void_Å": 0.9, "at_the_start": {"neighbours": {"B": {"count": 2, "shortest_Å": 1.78, "mean_Å": 1.79}, "N": {"count": 1, "shortest_Å": 1.48, "mean_Å": 1.48}, "Ti": {"count": 3, "shortest_Å": 2.25, "mean_Å": 2.36}}, "charge_e": 0.32, "volume_Å³": 8.5, "moment_μB": 0.0, "atoms_near": "N 0.17 -0.48 1.39; B 1.27 0.57 -1.10; B 0.16 -0.70 -1.65; Ti -1.04 1.47 -1.35; Ti -0.86 1.18 1.83; Ti 1.95 0.76 1.37; B 0.53 -2.41 -1.33; Ti -1.66 -2.06 -1.31; N 0.79 2.39 1.60; Ti 1.47 -2.05 1.64; N 1.47 -2.62 -0.22; N -1.79 2.45 0.50; N -2.46 -1.86 0.45; B 1.05 2.07 -2.10; B -1.01 -0.61 -3.01; Ti 3.06 -1.20 -0.74; Ti -1.42 -1.84 2.54; N 3.16 -0.89 1.40"}, "host_atoms_displaced_over_1_Å_at_the_start": {}, "rise_in_the_cell's_pressure_on_insertion_GPa": 0.01, "estimated_change_at_a_relaxed_volume_eV": {"solution_energy": 0.0, "barrier": 0.0}, "at_the_top": {"neighbours": {"B": {"count": 1, "shortest_Å": 1.81, "mean_Å": 1.81}, "N": {"count": 2, "shortest_Å": 1.51, "mean_Å": 1.74}, "Ti": {"count": 4, "shortest_Å": 2.33, "mean_Å": 2.49}}, "charge_e": 0.48, "volume_Å³": 8.2, "moment_μB": 0.0, "cell's_moment_μB": 0.3, "atoms_near": "N -1.13 -0.97 0.21; B 1.08 -0.05 -1.45; N 1.36 0.03 1.44; Ti -0.45 -1.54 -1.68; Ti 0.29 1.67 1.61; Ti 0.18 1.97 -1.57; Ti -0.15 -1.31 2.43; B -2.30 -1.05 1.12; B 1.80 -1.66 -1.65; N -1.31 0.92 2.53; B 2.44 1.09 -1.39; N -0.60 3.03 0.28; B 0.12 -0.04 -3.16; B -1.87 2.58 -0.24; Ti 2.65 -1.53 1.35; N 2.64 -2.13 -0.55; N 1.08 -2.71 1.93; N -2.93 1.88 0.44; B -2.10 -0.31 2.82; Ti 3.10 1.26 1.16"}, "moving_most_across_the_top": "the guest", "at_the_end": {"neighbours": {"B": {"count": 1, "shortest_Å": 1.87, "mean_Å": 1.87}, "N": {"count": 3, "shortest_Å": 1.45, "mean_Å": 1.49}, "Ti": {"count": 3, "shortest_Å": 2.76, "mean_Å": 2.79}}, "charge_e": 2.19, "volume_Å³": 2.2, "moment_μB": 0.0}, "jump_Å": 3.02, "neighbours_left_behind": 5, "other_atoms_that_moved_over_1_Å": [], "band": [[0.0, 0.0], [0.7, 0.65], [1.3, 0.84], [1.6, 0.36], [1.8, 0.39], [1.9, 0.29], [2.1, 0.24], [2.7, 0.07], [2.7, 0.42], [2.9, 0.62], [3.0, 0.54]], "band's_warnings": ["neb_end_point"], "other_bands'_tops_eV": ["0.84", "0.91", "1.13", "0.96 (unfinished)", "1.28 (unfinished)"], "moved_with_spin": false, "rise_in_the_cell's_pressure_from_start_to_top_GPa": -0.04}}, {"cell": 2, "solution_energy_eV": {"r²SCAN": 0.44, "PBEsol": 0.45, "RPBE": 0.61}, "barrier_eV": {"r²SCAN": 1.76, "PBEsol": 1.48, "RPBE": 1.67}, "top_over_the_element_eV": {"r²SCAN": 2.2, "PBEsol": 1.93, "RPBE": 2.28}, "end_over_start_eV": {"r²SCAN": 0.89, "PBEsol": 0.57, "RPBE": 0.91}, "log10_of_the_hop's_rate_per_s": {"100 °C": {"r²SCAN": -10.9, "PBEsol": -7.1, "RPBE": -9.6, "spread": 3.8}, "400 °C": {"r²SCAN": -0.1, "PBEsol": 2.1, "RPBE": 0.7, "spread": 2.2}}, "in_r²SCAN": {"start's_distance_from_the_void_Å": 1.3, "at_the_start": {"neighbours": {"N": {"count": 1, "shortest_Å": 1.39, "mean_Å": 1.39}, "Ti": {"count": 6, "shortest_Å": 2.19, "mean_Å": 2.44}}, "charge_e": -0.01, "volume_Å³": 10.9, "moment_μB": 0.0, "atoms_near": "N 0.80 0.87 0.74; Ti -1.47 -1.61 0.27; Ti 0.79 -0.94 -1.95; Ti -0.15 0.10 2.38; Ti 1.58 -1.79 0.45; Ti 1.85 1.57 -0.82; N 0.10 -2.58 -0.81; B -2.30 0.28 1.55; Ti -0.22 2.60 0.98; N 2.69 -0.46 -0.73; N -1.69 1.57 1.81; N -3.04 -0.09 0.34; N 0.36 3.00 -0.88; N 1.47 0.77 -2.69; Ti 2.27 1.22 1.96; N -1.98 1.14 -2.48; B -1.94 -1.05 2.63; B 1.61 -1.18 2.88; N -0.63 -0.89 -3.42"}, "host_atoms_displaced_over_1_Å_at_the_start": {}, "rise_in_the_cell's_pressure_on_insertion_GPa": 0.89, "estimated_change_at_a_relaxed_volume_eV": {"solution_energy": -0.02, "barrier": 0.01}, "at_the_top": {"neighbours": {"N": {"count": 1, "shortest_Å": 1.35, "mean_Å": 1.35}, "Ti": {"count": 5, "shortest_Å": 2.2, "mean_Å": 2.52}}, "charge_e": 0.57, "volume_Å³": 8.4, "moment_μB": 0.0, "atoms_near": "N 0.80 -0.84 0.68; Ti -0.70 1.85 -0.96; Ti 0.46 1.66 1.65; N -1.46 0.23 -1.97; N 1.17 2.22 -0.09; Ti 1.35 -1.71 -1.29; N -2.31 -0.94 1.08; Ti -0.80 -2.44 0.98; Ti 2.63 0.77 -0.17; N -0.90 0.62 2.61; B -1.61 -0.61 2.34; N 2.21 -0.11 -2.02; B -1.26 -1.06 -2.66; Ti -2.90 -1.14 -0.98; N 0.02 -1.77 -2.76; Ti -3.07 0.93 0.86; Ti 0.53 0.34 -3.27; N -2.11 2.65 0.55; N 0.67 -3.37 -0.16; Ti 2.12 -2.61 1.13; N 3.38 -1.11 0.43"}, "moving_most_across_the_top": "N, 1.3 Å from the guest", "at_the_end": {"neighbours": {"N": {"count": 2, "shortest_Å": 1.41, "mean_Å": 1.45}, "Ti": {"count": 5, "shortest_Å": 2.21, "mean_Å": 2.63}}, "charge_e": 1.27, "volume_Å³": 5.3, "moment_μB": 0.0}, "jump_Å": 1.96, "neighbours_left_behind": 4, "other_atoms_that_moved_over_1_Å": ["N 1.8"], "band": [[0.0, 0.0], [0.1, 0.15], [0.3, 0.49], [0.6, 0.87], [0.9, 1.27], [1.1, 1.65], [1.3, 1.71], [1.5, 1.62], [1.8, 1.0], [2.0, 0.85]], "other_bands'_tops_eV": ["2.06 (unfinished)", "2.15 (unfinished)", "2.25 (unfinished)", "2.44 (unfinished)", "1.93 (unfinished)"], "moved_with_spin": false, "rise_in_the_cell's_pressure_from_start_to_top_GPa": -1.45}}, {"cell": 2, "solution_energy_eV": {"r²SCAN": 0.56, "PBEsol": 0.3, "RPBE": 0.51}, "barrier_eV": {"r²SCAN": 0.66, "PBEsol": 0.87, "RPBE": 0.52}, "top_over_the_element_eV": {"r²SCAN": 1.23, "PBEsol": 1.17, "RPBE": 1.03}, "end_over_start_eV": {"r²SCAN": -1.42, "PBEsol": -1.28, "RPBE": -1.42}, "log10_of_the_hop's_rate_per_s": {"100 °C": {"r²SCAN": 3.9, "PBEsol": 1.2, "RPBE": 5.8, "spread": 4.6}, "400 °C": {"r²SCAN": 8.2, "PBEsol": 6.7, "RPBE": 9.2, "spread": 2.5}}, "in_r²SCAN": {"start's_distance_from_the_void_Å": 1.0, "at_the_start": {"neighbours": {"B": {"count": 2, "shortest_Å": 1.74, "mean_Å": 1.75}, "N": {"count": 1, "shortest_Å": 1.51, "mean_Å": 1.51}, "Ti": {"count": 5, "shortest_Å": 2.26, "mean_Å": 2.51}}, "charge_e": 0.39, "volume_Å³": 6.5, "moment_μB": 0.0, "atoms_near": "N 1.19 0.48 0.79; B -0.80 -1.38 0.70; B -0.67 0.59 -1.50; Ti 1.50 -1.60 0.54; Ti -2.36 0.33 0.01; Ti -0.67 -1.71 -1.54; N -1.48 1.83 -1.25; Ti 1.64 0.41 -2.07; N -1.67 1.20 1.71; N 1.45 -1.66 -1.57; B 1.90 1.87 0.53; Ti 0.18 1.46 2.43; B -0.74 -1.39 2.38; B -2.29 -2.06 0.09; B -1.75 0.03 2.60; N 2.40 1.94 -0.87; B -0.45 -0.15 -3.21; N 0.96 3.06 1.04"}, "host_atoms_displaced_over_1_Å_at_the_start": {}, "rise_in_the_cell's_pressure_on_insertion_GPa": 0.66, "estimated_change_at_a_relaxed_volume_eV": {"solution_energy": -0.01, "barrier": -0.08}, "at_the_top": {"neighbours": {"B": {"count": 2, "shortest_Å": 1.57, "mean_Å": 1.84}, "N": {"count": 1, "shortest_Å": 1.35, "mean_Å": 1.35}, "Ti": {"count": 2, "shortest_Å": 2.2, "mean_Å": 2.26}}, "charge_e": 0.54, "volume_Å³": 7.1, "moment_μB": 0.0, "atoms_near": "N 0.96 0.79 -0.53; B -1.30 -0.72 0.50; B -1.28 -1.01 -1.33; Ti 1.01 -0.94 -1.71; Ti -0.25 2.28 0.38; B -2.32 0.72 0.53; N 1.44 0.07 2.22; N -1.35 -2.05 1.13; N -2.07 1.80 -0.43; N 1.55 -2.41 -0.28; B 0.78 1.41 2.40; Ti 2.67 1.14 0.83; Ti -1.55 1.28 2.79; B 0.71 -3.14 -1.28; N 1.44 2.64 1.75; Ti 2.81 -1.90 1.20"}, "moving_most_across_the_top": "the guest", "at_the_end": {"neighbours": {"B": {"count": 1, "shortest_Å": 1.69, "mean_Å": 1.69}, "N": {"count": 2, "shortest_Å": 1.48, "mean_Å": 1.49}, "Ti": {"count": 3, "shortest_Å": 2.43, "mean_Å": 2.49}}, "charge_e": 1.31, "volume_Å³": 4.6, "moment_μB": 0.0}, "jump_Å": 3.05, "neighbours_left_behind": 5, "other_atoms_that_moved_over_1_Å": ["N 1.0"], "band": [[0.0, 0.0], [0.3, 0.38], [0.8, 0.51], [1.1, 0.57], [1.3, 0.38], [1.4, 0.44], [1.7, 0.35], [2.2, 0.73], [2.8, -0.41], [3.0, -1.39]], "other_bands'_tops_eV": ["0.75", "0.75", "1.81 (unfinished)"], "moved_with_spin": false, "rise_in_the_cell's_pressure_from_start_to_top_GPa": 1.39}}, {"cell": 3, "solution_energy_eV": {"r²SCAN": -0.49, "PBEsol": -0.76, "RPBE": -0.44}, "barrier_eV": {"r²SCAN": 1.29, "PBEsol": 1.56, "RPBE": 1.14}, "top_over_the_element_eV": {"r²SCAN": 0.8, "PBEsol": 0.8, "RPBE": 0.7}, "end_over_start_eV": {"r²SCAN": 0.96, "PBEsol": 1.21, "RPBE": 0.78}, "log10_of_the_hop's_rate_per_s": {"100 °C": {"r²SCAN": -4.5, "PBEsol": -8.2, "RPBE": -2.5, "spread": 5.7}, "400 °C": {"r²SCAN": 3.5, "PBEsol": 1.5, "RPBE": 4.6, "spread": 3.1}}, "in_r²SCAN": {"start's_distance_from_the_void_Å": 1.9, "at_the_start": {"neighbours": {"B": {"count": 1, "shortest_Å": 1.83, "mean_Å": 1.83}, "N": {"count": 3, "shortest_Å": 1.48, "mean_Å": 1.51}, "Ti": {"count": 5, "shortest_Å": 2.33, "mean_Å": 2.53}}, "charge_e": 1.82, "volume_Å³": 2.7, "moment_μB": 0.0, "cell's_moment_μB": 0.3, "atoms_near": "N 0.41 -1.28 0.61; N 1.15 0.89 -0.39; N -1.01 1.06 0.44; B -1.57 0.45 -0.83; Ti -0.87 -1.76 -1.26; Ti 0.73 1.62 1.54; Ti 1.02 0.32 -2.30; Ti 2.53 -0.43 0.55; B 0.59 -2.72 0.17; Ti -0.34 2.56 -1.14; N 0.92 -1.68 -2.20; Ti 0.18 -2.25 2.46; B -1.06 -0.38 3.27; Ti 2.57 2.31 -0.49; N 2.57 0.39 2.33; B 1.17 -2.94 -1.47; B -2.75 1.63 -1.43; Ti -2.87 1.77 0.98"}, "host_atoms_displaced_over_1_Å_at_the_start": {"N": 2}, "rise_in_the_cell's_pressure_on_insertion_GPa": 0.25, "estimated_change_at_a_relaxed_volume_eV": {"solution_energy": 0.0, "barrier": -0.06}, "at_the_top": {"neighbours": {"B": {"count": 1, "shortest_Å": 1.62, "mean_Å": 1.62}, "N": {"count": 2, "shortest_Å": 1.4, "mean_Å": 1.69}, "Ti": {"count": 4, "shortest_Å": 2.19, "mean_Å": 2.38}}, "charge_e": 0.35, "volume_Å³": 6.9, "moment_μB": 0.0, "cell's_moment_μB": 0.5, "atoms_near": "N 0.15 -0.92 -1.05; B -0.96 0.07 1.30; N 1.73 0.78 0.57; Ti -0.13 -2.03 0.79; Ti 0.17 2.17 -0.33; Ti 1.98 0.18 -1.34; N -0.45 0.68 2.52; N -1.48 1.83 -1.40; Ti 1.37 -0.10 2.39; B 0.11 -2.32 -1.54; N 0.78 1.62 -2.14; B -2.36 -1.10 1.19; B 1.94 2.11 1.19; N 1.77 -2.06 1.62; Ti -1.25 -1.20 -2.92; B -1.93 1.12 -2.57; N -2.32 2.42 1.19"}, "moving_most_across_the_top": "the guest", "at_the_end": {"neighbours": {"B": {"count": 1, "shortest_Å": 1.65, "mean_Å": 1.65}, "N": {"count": 2, "shortest_Å": 1.45, "mean_Å": 1.49}, "Ti": {"count": 4, "shortest_Å": 2.18, "mean_Å": 2.33}}, "charge_e": 0.85, "volume_Å³": 5.2, "moment_μB": 0.0}, "jump_Å": 2.19, "neighbours_left_behind": 6, "other_atoms_that_moved_over_1_Å": [], "band": [[0.0, 0.0], [0.0, 0.18], [0.1, 0.5], [0.5, 0.86], [1.2, 0.31], [1.4, 0.1], [1.4, 0.2], [1.5, 0.9], [1.8, 1.18], [2.1, 0.96], [2.2, 0.86]], "other_bands'_tops_eV": ["1.78", "2.23 (unfinished)", "2.72 (unfinished)", "2.89 (unfinished)"], "moved_with_spin": false, "rise_in_the_cell's_pressure_from_start_to_top_GPa": 1.37}}, {"cell": 3, "solution_energy_eV": {"r²SCAN": 0.73, "PBEsol": 0.4, "RPBE": 0.69}, "barrier_eV": {"r²SCAN": 1.42, "PBEsol": 1.38, "RPBE": 1.31}, "top_over_the_element_eV": {"r²SCAN": 2.15, "PBEsol": 1.77, "RPBE": 2.0}, "end_over_start_eV": {"r²SCAN": 1.24, "PBEsol": 1.22, "RPBE": 1.14}, "log10_of_the_hop's_rate_per_s": {"100 °C": {"r²SCAN": -6.3, "PBEsol": -5.7, "RPBE": -4.8, "spread": 1.5}, "400 °C": {"r²SCAN": 2.5, "PBEsol": 2.8, "RPBE": 3.3, "spread": 0.8}}, "in_r²SCAN": {"start's_distance_from_the_void_Å": 1.5, "at_the_start": {"neighbours": {"B": {"count": 1, "shortest_Å": 2.1, "mean_Å": 2.1}, "N": {"count": 3, "shortest_Å": 1.45, "mean_Å": 1.5}, "Ti": {"count": 3, "shortest_Å": 2.21, "mean_Å": 2.42}}, "charge_e": 1.9, "volume_Å³": 2.9, "moment_μB": 0.0, "atoms_near": "N 1.05 -0.11 -0.99; N -1.39 -0.56 0.01; N 0.23 1.14 1.02; B -0.95 1.84 0.36; Ti -0.21 -0.69 2.09; Ti 2.22 -0.28 0.75; B -1.32 -1.82 -0.76; N -0.85 2.29 -0.98; Ti 0.74 1.54 -2.07; B 1.53 -1.03 -1.99; Ti -2.38 -0.30 -1.97; N -2.07 2.04 1.26; N -0.94 -3.06 -0.21; N 1.51 -1.61 2.33; N -1.05 0.65 -3.18; N 1.61 -2.45 -1.84; Ti 2.13 2.51 1.12; B -1.21 -2.02 -2.59; Ti -3.42 0.72 0.64; N -1.10 -2.41 2.39; N 1.68 3.00 -1.04; B -0.73 -3.30 1.23"}, "host_atoms_displaced_over_1_Å_at_the_start": {}, "rise_in_the_cell's_pressure_on_insertion_GPa": 0.71, "estimated_change_at_a_relaxed_volume_eV": {"solution_energy": -0.01, "barrier": -0.01}, "at_the_top": {"neighbours": {"B": {"count": 2, "shortest_Å": 1.78, "mean_Å": 1.79}, "N": {"count": 3, "shortest_Å": 1.47, "mean_Å": 1.66}, "Ti": {"count": 4, "shortest_Å": 2.24, "mean_Å": 2.49}}, "charge_e": 1.19, "volume_Å³": 5.1, "moment_μB": 0.0, "cell's_moment_μB": 0.5, "atoms_near": "N -0.19 -0.72 -1.26; N -0.33 1.43 -0.34; B 1.17 -0.77 1.10; B -0.18 0.76 -1.62; N 1.97 0.21 0.26; Ti 0.35 1.62 1.52; Ti -0.77 -2.12 0.14; Ti 1.87 -1.27 -1.32; Ti 1.84 1.88 -1.05; B 1.47 -2.48 0.76; N -0.42 0.20 2.99; N -2.81 -1.29 0.42; B 0.89 -0.44 2.97; B -3.29 -0.05 -0.10; B 0.25 1.71 -2.92; Ti -1.02 -0.51 -3.26; N -1.47 -2.44 2.03; N 1.57 3.11 0.57; Ti -1.10 3.09 -1.39; Ti -2.10 1.15 2.66; B -2.65 -1.54 1.87"}, "moving_most_across_the_top": "the guest", "at_the_end": {"neighbours": {"B": {"count": 2, "shortest_Å": 1.72, "mean_Å": 1.77}, "N": {"count": 3, "shortest_Å": 1.5, "mean_Å": 1.55}, "Ti": {"count": 4, "shortest_Å": 2.29, "mean_Å": 2.43}}, "charge_e": 1.45, "volume_Å³": 4.1, "moment_μB": 0.0, "cell's_moment_μB": 0.6}, "jump_Å": 2.89, "neighbours_left_behind": 5, "other_atoms_that_moved_over_1_Å": [], "band": [[0.0, 0.0], [0.4, 0.42], [0.9, 0.72], [1.0, 0.95], [1.2, 0.7], [1.4, 0.57], [1.7, 0.38], [1.9, 0.99], [2.2, 1.18], [2.6, 1.34], [2.9, 1.17]], "other_bands'_tops_eV": ["1.34", "1.50 (unfinished)", "1.62 (unfinished)", "1.75 (unfinished)", "1.87 (unfinished)"], "proposed_paths_that_gave_no_band": 1, "moved_with_spin": false, "rise_in_the_cell's_pressure_from_start_to_top_GPa": 0.17}}], "run_times": ["a search for paths on the learned potential PET-MAD-S 1.6 (121 atoms): 4,187 s on 16 vCPUs (Intel Xeon).", "r²SCAN relaxations and elastic bands in our DFT code, for a guest in a void, 16 runs (121 atoms): 29 to 82 s each on one H100.", "searches for saddles and their ends with a learned potential, and not DFT, 8 runs (121 atoms): 108 to 194 s each on one shared H100.", "searches for lower electronic states, and single points in r²SCAN, PBEsol and RPBE, in our DFT code, 7 runs (120 to 121 atoms): 36 to 102 s each on one H100.", "a search for paths on the learned potential PET-MAD-S 1.6, 2 runs (121 atoms): 2,819 to 3,824 s each on 4 vCPUs (AMD EPYC).", "r²SCAN relaxation of an element's crystal in our DFT code (12 atoms): 8 s on 8 vCPUs (AMD EPYC).", "PBEsol relaxation of an element's crystal in our DFT code (12 atoms): 7 s on 8 vCPUs (AMD EPYC).", "RPBE relaxation of an element's crystal in our DFT code (12 atoms): 7 s on 8 vCPUs (AMD EPYC).", "searches for lower electronic states, and single points in r²SCAN, PBEsol and RPBE, in our DFT code, 2 runs (120 atoms): 26 to 29 s each on one H200."]}